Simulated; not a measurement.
{"film": "amorphous In–Ga–Zn oxide (In:Ga:Zn = 5:1:3)", "defect": "one added H", "series": "Added H atoms in amorphous In–Ga–Zn oxide (In:Ga:Zn = 5:1:3), from site to site", "method": "Plane-wave PAW DFT in our DFT code, at the one k-point (¼, ¼, ¼) and at the film's own fixed lattice. r²SCAN found the structures, with the middle of a smooth cutoff at 330 eV in the searches and then at 540 eV. HSE06, DD-PBE0 and HISS are single points at those structures, at 510 eV. DD-PBE0 has 1/ε∞ = 0.255 of exact exchange, by the film's calculated ε∞, and HISS is a double range-separated hybrid. An even number of electrons was relaxed without spin, and then tested for a lower magnetic state in r²SCAN, but in the hybrids only at saddles with a narrow gap. \"HSE06, relaxed\" is no single point, but has each structure converged again in HSE06. At each charge DFT relaxed starting structures about the site, and for a full shell that stayed there a learned potential proposed more. The lowest form at the site was taken, which needn't be the lowest in the cell. Where hops were searched, it then settled, step by step, into any lower minimum that it reaches with its electrons kept, either over less than 0.2 eV or, if that minimum is no hop away, by a way no higher than its lowest hop. Values are for the settled form unless they say otherwise. H was searched throughout one sphere, of radius 3.5 Å about an O, so its forms lie at different places. At +1 it's a hydroxyl. At −1 it was searched as H⁻ on metal, and separately as a hydroxyl beside two electrons that metals trap within 4.2 Å of the H, and a level takes the lower of those in each method unless it says otherwise. That second search mostly began by drawing two metals together as the O between them made way. It had no learned potential, hops or settling, so how fast its form arises is unknown, and charge 0 wasn't started from it. A formation energy has the Fermi level at the conduction edge, counts O from ½O₂ and H from ½H₂ at rest, and has Kumagai and Oba's correction for a charge's images. A level (q/q′) is the Fermi level at which those charges tie. Levels are counted from the same method's conduction edge in the perfect cell, with its atoms at rest, so a negative one is in the gap and a positive one in the band. That edge is at Γ, from a 2×2×2 mesh. Electrons that spread over more than a quarter of the atoms are the band's, and give no value. Atoms' shares and charges, lengths and harmonic wavenumbers are r²SCAN's. A free energy adds the ideal gas and three modes for each atom that comes or goes, and no other change in the film's vibrations or edges. To see whether the glass itself had relaxed, each full shell's form was undone, with any missing O put back in the best of up to 25 holes. A form one hop away wasn't, and may include such a gain. It's the end of one of the lowest few hops, and others may end lower. In, Ga and Zn count as bonded to O within 2.65, 2.35 and 2.5 Å, and to H within 2.45, 2.2 and 2.25. A bond to O is broken or made if it passes that by 0.15 Å on both sides. Coordinates are in Å from the O, the vacant site, the H or the middle of two H.", "film's_making": "The film is modelled by 6 cubic, periodic and stoichiometric cells of 168 atoms, with no surface and no hydrogen of their own. A learned potential cooled each from a melt, at 10 K/ps from 1,900 to 700 K, at no pressure. 2 more of this film's cells were dropped for beginning to crystallise. r²SCAN relaxed the cells to zero pressure, though a cube keeps a shear stress of about 1 GPa, and aged them: it put a vacancy (neutral, and +2) or a proton at each O, or a hydride beside each metal atom, relaxed, undid that and relaxed again, and kept any form that was over 0.04 eV lower with no O–O or metal–metal bond. A wider search can still find lower ones. A sputtered or ALD film isn't made so, and its structure may differ.", "known_errors": "At 34 sites r²SCAN's search was repeated with twice the effort and another seed. Of their 60 forms, 49 kept their energy within 0.05 eV. Seven came out lower, by up to 0.4 eV (about 30% of r²SCAN's gap), and four higher, by up to 0.75. Forms in five compositions were relaxed again in cells eight times as large, in r²SCAN at the lower cutoff and with no new search. Some bare vacancies then gave their electrons to the band, and fell by 0.4 to 1.5 eV (30% of r²SCAN's gap or more), so the small cell can hold forms that a film wouldn't. They were all three neutral ones whose filled level lay within 0.3 eV of the conduction edge, three of 13 from there to 0.7, and seven of nine at +1 within 0.6, but none of 13 deeper forms. With electrons kept at the defect, 39 levels moved by 0.05 eV (root mean square; 4% of that gap), and 81 formation energies by 0.06, but 20 others, in which more than five atoms move over 0.5 Å, by 0.18 (15%). At the same structures, 16 r²SCAN levels differed in VASP by 0.04 eV, and 40 formation energies by 0.07 (root mean squares; 3 and 5% of the gap). From each method's conduction edge, 29 levels lay on average 0.57 eV higher in r²SCAN than in the RPA with G₀W₀'s edge, and 0.40 higher in HSE06 (19 and 14% of G₀W₀'s gap). DD-PBE0's and HISS's differed from the RPA's by 2 and 5% of it (root mean squares), though their gaps are 17% wider. Those tests were made before the hydroxyl was searched at −1. With about twice the starts its energy stayed within 0.05 eV at 17 of 24 sites, fell at six, by up to 0.3 eV (about 25% of r²SCAN's gap), and rose at one, by 0.4. A site then also starts from the whole cell's other minima, which lowered about one in eight, by a median of 0.3 eV and up to 1.2. Others may be missed by as much. In cells eight times as large, 20 forms with two electrons trapped beside one H were relaxed again too. Five of the nine whose filled level lay over r²SCAN's conduction edge or within 0.3 eV of it gave them to the band, but none of 11 deeper ones. With their electrons kept, their levels moved by 0.05 eV (root mean square; 3% of r²SCAN's gap). With the hydroxyl, 13 r²SCAN levels differed in VASP by 0.02 eV (2% of the gap), and 11 lay on average 0.57 eV over the RPA's, HSE06's 0.36 over, DD-PBE0's 0.04 under and HISS's 0.06 over (19, 12, 1 and 2% of G₀W₀'s gap). The correction for images puts its whole charge at the H, which by a model of two point charges lowers its level by about 0.02 eV.", "lab_check": "We found no measured thermodynamic level or formation energy of this defect in an amorphous film, so those and their trends with composition are unchecked. r²SCAN and HSE06 make H a shallow donor in crystalline ZnO, In₂O₃ and β-Ga₂O₃, as H or muonium is observed to be, while DD-PBE0 and HISS put its (+1/−1) level 0.3 eV under β-Ga₂O₃'s conduction edge. In dense amorphous InGaZnO₄ each method makes the lowest H⁺ stabler than the lowest H⁻ up to the conduction edge, in all eight cells, and in HSE06 no neutral atom was stable at any of 58 sites, as measured carriers and muons imply. A hydroxyl beside two trapped electrons, which was searched after that check, is stabler than the cell's lowest H⁺ at the edge in one of them in DD-PBE0 and HISS, and in none in r²SCAN or HSE06. With no bar set, H⁻'s filled level there (at the 50 or so sites where it stood out from the valence band) was on average 27% shallower in HSE06 than a measured state that grows with H but may be OH's, and 3 to 6% deeper in HISS and DD-PBE0. Five of hydrogen's harmonic wavenumbers in crystalline ZnO and In₂O₃ were 5.3% from measured ones in r²SCAN (root mean square, with the stretches' anharmonicity taken out), which just misses our bar of 5%. HSE06's gap of amorphous InGaZnO₄ is 21% under measured ones, and DD-PBE0's and HISS's are 8 to 9% over.", "cell": {"atoms": "In40 Ga8 Zn24 O96", "side_Å": 12.89, "film's_density_g/cm³": 6.31}, "site": "cell 1, site 118, an O that was chosen at random, apart from its cell's others", "cell's_gap_eV": {"r²SCAN": 1.08, "HSE06": 2.11, "DD-PBE0": 2.85, "HISS": 3.04, "HSE06, relaxed": 2.16}, "calculated_static_permittivity_in_the_correction": 14.3, "charges": [{"charge": "+1", "starting_structures": "59, of which 14 went to another place or bonding", "hydrogen_is": "a hydroxyl", "hydrogen": [{"nearest_O_Å": 0.969, "next_O_Å": 2.27, "between_those_O_Å": 2.86, "nearest_O's_metals": "Zn at 2.03 Å (4 O), In at 2.36 Å (6 O), In at 2.39 Å (6 O)", "Bader_charge_e": 0.57}], "from_the_chosen_site_Å": 3.12, "film's_change": {"furthest_move": "O by 0.67 Å", "move_over_0.5_Å": "2 O and 1 Zn", "bonds_broken": "1 In–O and 4 Zn–O", "bonds_made": "1 In–O and 2 Zn–O"}, "atoms_within_3.5_Å_xyz": "H 0.00 0.00 0.00; O -0.76 -0.60 0.08; O 2.02 -0.88 -0.54; Zn -0.14 -1.70 1.66; O 1.16 2.14 -0.56; In -1.75 -0.31 -2.07; O -0.54 1.46 2.25; Ga 2.41 0.88 -1.03; In -2.32 0.59 1.41; O -2.53 1.35 -0.58; Zn 0.81 2.53 1.31; Ga 1.33 -1.94 -1.83; O 0.12 -1.00 -2.88; O 1.66 -1.26 2.24; O -0.93 1.60 -2.84", "H's_wavenumbers_cm⁻¹": [3705, 898, 594], "formation_energy_eV": {"r²SCAN": -1.13, "HSE06": -0.93, "DD-PBE0": -0.62, "HISS": -0.58, "HSE06, relaxed": -0.88}, "of_which_the_images'_correction_in_r²SCAN_eV": 0.12, "to_add_for_a_free_energy_eV": {"for its H, against 0.05 bar of H₂": {"100 °C": 0.44}}}, {"charge": "0", "searched_without": "any start from the hydroxyl beside trapped electrons, which with one electron may be a form too, and the lowest", "starting_structures": "2, of which 2 gave electrons to the conduction band", "no_form": "r²SCAN found none here, and the hybrids weren't tried."}, {"charge": "−1", "searched_as": "H⁻ on metal", "starting_structures": "45, of which 4 went to another place or bonding and 13 gave electrons to the conduction band", "hydrogen_is": "H on metal", "hydrogen": [{"nearest_O_Å": 2.394, "its_metals": "In at 1.78 Å (6 O), In at 2.06 Å (5 O)", "Bader_charge_e": -0.44}], "from_the_chosen_site_Å": 2.78, "film's_change": {"furthest_move": "O by 0.87 Å", "move_over_0.5_Å": "2 O", "bonds_broken": "2 In–O", "bonds_made": "4 In–O"}, "atoms_within_3.5_Å_xyz": "H 0.00 0.00 0.00; In -0.48 1.48 0.87; In 1.25 -1.15 -1.15; Zn -1.79 -1.44 0.42; O -0.78 -1.97 -1.11; O 2.11 -0.93 0.90; O -2.13 0.11 1.47; O 0.33 0.17 -2.61; O 1.68 2.09 -0.29; O -0.98 2.54 -1.02; O 0.13 1.01 2.90; In 0.82 2.19 -2.22; In -1.56 -0.90 -2.78; Zn -1.01 -0.67 3.13; In 3.26 0.81 0.16; O -1.20 -2.41 2.08", "H's_wavenumbers_cm⁻¹": [1711, 771, 598], "highest_filled_Kohn–Sham_level_with_over_8%_on_H,_where_near_or_over_the_valence_edge_eV": {"r²SCAN": -0.78, "HSE06": -1.6, "DD-PBE0": -2.32, "HISS": -2.41, "HSE06, relaxed": -1.61}, "formation_energy_eV": {"r²SCAN": 1.67, "HSE06": 1.62, "DD-PBE0": 1.3, "HISS": 1.32, "HSE06, relaxed": 1.6}, "of_which_the_images'_correction_in_r²SCAN_eV": 0.07, "to_add_for_a_free_energy_eV": {"for its H, against 0.05 bar of H₂": {"100 °C": 0.31}}}, {"charge": "−1", "searched_as": "a hydroxyl beside two trapped electrons", "starting_structures": "95, of which 72 gave electrons to the conduction band and 5 went to another place or bonding, but the structure given came from the searches for H⁻ and its hops", "hydrogen_is": "a hydroxyl", "hydrogen": [{"nearest_O_Å": 0.987, "next_O_Å": 1.81, "between_those_O_Å": 2.77, "nearest_O's_metals": "Zn at 2.07 Å (4 O), In at 2.19 Å (6 O), In at 2.29 Å (6 O)", "Bader_charge_e": 0.61}], "trapped_electrons": {"of_the_highest_filled_level": "Zn with 3 O has 20% (and gains 0.46 e), In with 5 O has 18% (and gains 0.52 e)", "closest_of_those_metals": "Zn–In at 2.68 Å, against 4.14 in the perfect film"}, "from_the_chosen_site_Å": 3.43, "film's_change": {"furthest_move": "Zn by 1.09 Å", "move_over_0.5_Å": "2 Zn, 1 In and 1 O", "bonds_broken": "1 In–O and 2 Zn–O", "bonds_made": "2 In–O and 1 Zn–O"}, "atoms_within_3.5_Å_xyz": "H 0.00 0.00 0.00; O 0.49 -0.28 0.81; O -0.69 0.07 -1.67; Zn 2.35 -0.21 -0.11; Zn -2.32 0.62 -0.46; O -1.03 2.13 0.65; In 0.30 1.20 2.42; In -0.97 -1.59 1.98; Ga 0.23 -1.34 -2.37; O 1.87 -1.41 -1.53; O -2.72 -0.75 0.86; Zn -0.68 1.62 -2.81; Zn 0.50 3.33 0.35; O -0.31 -3.30 0.84; O -1.38 0.16 3.17", "H's_wavenumbers_cm⁻¹": [3300, 1090, 880], "trapped_electrons'_Kohn–Sham_level_eV": {"r²SCAN": 0.01, "HSE06": -0.43, "DD-PBE0": -1.1, "HISS": -0.82, "HSE06, relaxed": -0.55}, "formation_energy_eV": {"r²SCAN": 0.83, "HSE06": 0.81, "DD-PBE0": 0.5, "HISS": 0.75, "HSE06, relaxed": 0.76}, "of_which_the_images'_correction_in_r²SCAN_eV": 0.04, "to_add_for_a_free_energy_eV": {"for its H, against 0.05 bar of H₂": {"100 °C": 0.44}}, "relaxed_at_+1,_in_r²SCAN_at_the_lower_cutoff": {"over_the_form_given_at_+1_eV": 1.01, "film's_furthest_atom_from_its_first_place_Å": 0.77}}], "level_(+1/−1)_from_the_conduction_edge_eV": {"r²SCAN": 0.98, "HSE06": 0.87, "DD-PBE0": 0.56, "HISS": 0.67, "HSE06, relaxed": 0.82}, "that_level_with_each_form_at_−1_eV": {"searched as H⁻ on metal": {"r²SCAN": 1.4, "HSE06": 1.28, "DD-PBE0": 0.96, "HISS": 0.95, "HSE06, relaxed": 1.24}, "searched as a hydroxyl beside two trapped electrons": {"r²SCAN": 0.98, "HSE06": 0.87, "DD-PBE0": 0.56, "HISS": 0.67, "HSE06, relaxed": 0.82}}, "stable_charge_at_the_conduction_edge,_before_any_hop": {"r²SCAN": "+1", "HSE06": "+1", "DD-PBE0": "+1", "HISS": "+1", "HSE06, relaxed": "+1"}, "those_methods_agree_on_it": true, "notes": ["In the first form at −1, the film doesn't go back once the defect is undone, but in r²SCAN stays 0.09 eV over where it began.", "In the second form at −1, in r²SCAN, the highest filled level lies over the conduction edge or within 0.3 eV of it, so in a larger cell the band may take its electrons."], "note_on_the_runs": "A run of rough relaxations has up to four, with the time of all and the steps of the longest.", "run_times": ["rough r²SCAN relaxations of a search, in our DFT code, 32 runs (168 to 169 atoms): 58 to 575 s each on 8 vCPUs (AMD EPYC, Intel Xeon).", "relaxations with a learned potential, and not DFT, 2 runs (169 atoms): 7 s each on one shared H100.", "r²SCAN relaxation and single point, in our DFT code, 6 runs (168 to 169 atoms): 235 to 296 s each on 8 vCPUs (AMD EPYC, Intel Xeon).", "single points in HSE06, DD-PBE0, HISS, with the search for lower states, in our DFT code, 3 runs (168 to 169 atoms): 40 to 47 s each on one H200.", "HSE06 relaxation and single point, in our DFT code, 3 runs (168 to 169 atoms): 21 to 30 s each on one H200.", "r²SCAN force constants by finite differences, in our DFT code, 3 runs (169 atoms): 256 to 639 s each on 8 vCPUs (AMD EPYC, Intel Xeon).", "the molecule H₂ in each method, in our DFT code (2 atoms): 44 s on one H200.", "rough r²SCAN relaxations of a search, in our DFT code, 26 runs (168 to 169 atoms): 151 to 3,231 s each on 4 vCPUs (AMD EPYC, Intel Xeon).", "single points in HSE06, DD-PBE0, HISS, with the search for lower states, in our DFT code (169 atoms): 45 s on one H100.", "HSE06 relaxation and single point, in our DFT code (169 atoms): 25 s on one H100.", "r²SCAN relaxation and single point, in our DFT code (168 atoms): 18 s on one H200.", "single points in r²SCAN, HSE06, DD-PBE0, HISS, with the search for lower states, in our DFT code (168 atoms): 125 s on one H100.", "single points in HSE06, with the search for lower states, in our DFT code (168 atoms): 44 s on one H200."]}